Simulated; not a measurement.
{"formula": "LiH", "space_group": "Fm-3m", "property": "the gap and the moments in a hybrid functional", "method": {"name": "a hybrid functional, starting from the crystal as relaxed in r²SCAN", "program": "dft", "settings": {"hybrid": "PBE0"}, "run_in": "PBE0", "as_run": ["The DFT code calculated the crystal as relaxed in r²SCAN, with no atom moved, in PBE0, which has 25% exact exchange at every range, with the rest of exchange and correlation from PBE."], "in_general": "Bands and any moments are made self-consistent in the hybrid from the ground state's magnetic order, with atoms held and without spin–orbit coupling. The less a crystal screens, the more exact exchange it needs. In our tests against 125 nonmagnetic solids' measured gaps, HSE06 was mostly nearer where PBE0 gave under 5 eV, which averaged 0.5 too wide. PBE0 was nearer above. Beyond 6.5 eV both fell short. The DFT code gives the levels and the moments, and our own scripts find the band edges among them."}, "notes": ["The DFT code calculated the crystal as relaxed in r²SCAN, with no atom moved, in PBE0, which has 25% exact exchange at every range, with the rest of exchange and correlation from PBE."], "values": {"band_gap_by_PBE0_in_eV": 4.64}, "structure": {"cell": {"a": 4.006}, "sites": [["Li", "4a", 0, 0, 0], ["H", "4b", 0.5, 0.5, 0.5]], "relaxed_in": "r²SCAN", "starting_structure": "a measured one, of the deuterated compound, from the Crystallography Open Database"}, "notes_on_the_results": {"notes": ["Band gap (PBE0): 4.64 eV, direct, at X. r²SCAN's own gap is 3.63 eV, and direct."]}, "run_times": {"this_calculation": ["PBE0 single point with band energies (2 atoms, 7×7×7 k-mesh, bands at 2 k-points): 2 s on 16 vCPUs (AMD EPYC)."]}}